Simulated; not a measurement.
{"formula": "RhPd2AuIn4", "space_group": "R-3m", "property": "Mössbauer parameters", "of": {"nucleus": "197Au"}, "method": {"name": "r²SCAN", "program": "dft", "known_error": "Those of linear gold(I) were 11 to 38% too small, and those of square-planar gold(III) up to 1.9 mm/s off, most of all where the measured one is near zero."}, "notes": ["Spin–orbit coupling is left out, which can move the gradients at and beside Au and In. In our tests it moved some heavy elements' by next to nothing, and Bi's in Bi₂Se₃ by over half.", "The line was fitted to shifts from −1.47 to +2.45 mm/s, so one outside that range may be further off."], "values": {"sites": {"Au": {"isomer_shift_mm_per_s": null, "quadrupole_splitting_mm_per_s": 0.47, "Vzz_1e21_V_per_m2": 4.48, "asymmetry": 0, "Vzz_axis": "along c (towards a neighbouring In)"}}}, "structure": {"cell": {"a": 4.622, "c": 23.036}, "sites": [["Rh", "3a", 0, 0, 0], ["Pd", "6c", 0, 0, 0.2514], ["Au", "3b", 0, 0, 0.5], ["In", "6c", 0, 0, 0.1213], ["In", "6c", 0, 0, 0.3715]], "relaxed_in": "r²SCAN", "starting_structure": "a calculated one from the Alexandria database"}, "ground_state": {"method": "r²SCAN", "program": "dft", "energy_above_hull_meV_per_atom": 58, "magnetic_order": "none"}, "notes_on_the_results": {"notes": ["The parameters are for atoms at rest. Velocities are for the γ ray of 77.3 keV. The splitting has the sign of eQVzz, for the ground level's tabulated quadrupole moment Q of +547 mb (Stone, IAEA, INDC(NDS)-0833, 2021).", "At Au the isomer shift comes out as +2.89 mm/s.", "At Au, a coarser mesh of k-points changes the quadrupole splitting by 0.03 mm/s.", "By Löwdin's projections in the DFT code, Au's d orbitals hold 9.65 electrons, and dxy + dx²−y² − (dxz + dyz)/2 − dz² is −0.02, with z along the axis of Vzz. These counts move charge from anions to cations, so they compare only between sites with like neighbours, and to about 0.03 electron. A positive imbalance makes Vzz more positive, but uneven p orbitals, which aren't counted, often outweigh it.", "The isomer shift is against a source in Pt, from the density at the nucleus by a straight line that is fitted to the measured shifts of 12 sites. It misses those by nearly a fifth of their range, so the shift isn't given as a value."]}, "run_times": {"this_property": ["r²SCAN single point with electric field gradients (8 atoms, 2,916 k-points): 52 s on 4 vCPUs (Intel Xeon).", "r²SCAN single point with electric field gradients on a coarser k-mesh as a check (8 atoms, 1,372 k-points): 67 s on 4 vCPUs (Intel Xeon).", "r²SCAN single point (8 atoms, 784 k-points): 38 s on 4 vCPUs (Intel Xeon).", "Together these used 10 vCPU-minutes."]}}